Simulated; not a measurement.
{"formula": "Y5Sn", "space_group": "Cmmm", "property": "altermagnetism and spin splitting", "method": {"name": "r²SCAN", "program": "dft", "known_error": "Its classing of a given order agreed with a second analysis for all 137 antiferromagnets in our tests, so it is as sure as the calculated order and structure."}, "notes": ["The values leave out spin–orbit coupling."], "caution": "The crystal's structure or ground state is in some doubt; see the notes after the results.", "structure": {"cell": {"a": 4.865, "b": 15.28, "c": 4.894}, "sites": [["Y", "2a", 0, 0, 0], ["Y", "4i", 0, 0.335, 0], ["Y", "4j", 0, 0.1578, 0.5], ["Sn", "2c", 0.5, 0, 0.5]], "relaxed_in": "r²SCAN", "starting_structure": "a calculated one from the Alexandria database"}, "values": {"is_altermagnet": false, "largest_spin_moment_within_a_sphere_μB": 0.48}, "ground_state": {"method": "r²SCAN", "program": "dft", "energy_above_hull_meV_per_atom": 114, "magnetic_order": "antiferromagnetic", "kind_of_order_is_decided_in_this_method": false}, "notes_on_the_results": {"notes": ["In the calculated order, spins are parallel out to 3.50 Å, and opposed in all of the Y2–Y2 pairs at 3.56 Å and in all of the Y2–Y3 pairs at 3.65 Å. An element's sites are numbered as they come in the structure. The real crystal's pattern can be another.", "It isn't an altermagnet, since a translation takes one spin's atoms to the other's, which makes the two spins' bands the same at every k-point. None of the orders that were searched is one.", "The remaining notes are on the crystal's structure and ground state.", "The magnetic order is undecided, since the lowest states are too close to rank with confidence. DFT often gives a metal weak moments that the real one lacks, so this one's may not be real."]}}